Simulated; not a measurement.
{"formula": "MnRhGe", "space_group": "Ima2", "property": "magnetic ground state among collinear orders", "method": {"name": "r²SCAN", "program": "dft", "known_error": "On metals of V to Ni other than oxides and halides in our tests, it told rightly whether a magnet has a net moment or is an antiferromagnet in 82 of 96, made strong magnets' net moments 14% too large on average, and gave moments to 13 of 22 that have no magnetic order. Its competing phases and elements may have used one too. Put on one zero, their energies agreed within 0.13 meV per atom in nine of ten, but about one magnetic run in fifty ended in another state."}, "notes": ["The moments are spins alone, and a site's is that within a sphere whose radius is about 0.4 of its atom's shortest bond.", "A label such as Mn1 counts that element's sites, in the structure's order.", "Moments that are too large can reverse the polarisation's sign, as they do in iron.", "In our tests r²SCAN made most magnetic metals' net moments too large, a few by over half. A weak moment can be several times too large, and even a large one may not be real.", "r²SCAN's large moments on Mn made several metals' volumes over 5% too large in our tests."], "caution": "Some of these results are doubtful; see the notes after them.", "structure": {"cell": {"a": 7.172, "b": 11.254, "c": 6.553}, "sites": [["Mn", "4b", 0.25, 0.0072, 0], ["Mn", "4b", 0.25, 0.2163, 0.3717], ["Mn", "4b", 0.25, 0.6935, 0.8926], ["Rh", "4a", 0, 0, 0.3358], ["Rh", "8c", 0.0301, 0.6281, 0.223], ["Ge", "4b", 0.25, 0.0245, 0.5943], ["Ge", "8c", 0.0043, 0.6672, 0.5917]], "relaxed_in": "r²SCAN", "starting_structure": "a measured one from the Crystallography Open Database"}, "values": {"magnetic_order": "ferromagnetic", "kind_of_order_is_decided_in_this_method": true, "net_moment_μB_per_formula_unit": 4.04, "magnetisation_T": 1.07, "site_moments_μB": {"Mn1": 3.88, "Mn2": 3.81, "Mn3": 3.93, "Rh1": 0.25, "Rh2": 0.28, "Ge1": -0.04, "Ge2": -0.13}, "spin_polarisation_at_fermi_level_percent": -36, "list_of_orders": [{"order": "parallel spins", "energy_meV_per_magnetic_atom": 0}, {"order": "spins opposed in none of the Mn1–Mn2 pairs at 3.22 Å, all of the Mn1–Mn3 pairs at 3.42 Å, none of the Mn3–Mn3 pairs at 3.51 Å and all of the Mn1–Mn1 pairs at 3.59 Å", "energy_meV_per_magnetic_atom": 54}, {"order": "spins opposed in half of the Mn1–Mn2 pairs at 3.22 Å, half of the Mn1–Mn3 pairs at 3.42 Å, none of the Mn3–Mn3 pairs at 3.51 Å and none of the Mn1–Mn1 pairs at 3.59 Å", "energy_meV_per_magnetic_atom": 60}, {"order": "spins opposed in all of the Mn1–Mn2 pairs at 3.22 Å, none of the Mn1–Mn3 pairs at 3.42 Å, none of the Mn3–Mn3 pairs at 3.51 Å and all of the Mn1–Mn1 pairs at 3.59 Å", "energy_meV_per_magnetic_atom": 84}]}, "ground_state": {"method": "r²SCAN", "program": "dft", "energy_above_hull_meV_per_atom": 0}, "notes_on_the_results": {"notes": ["By their coarse meshes of k-points, the list's energies can be several meV off.", "The polarisation is averaged over about 0.1 eV, and is negative since it favours the minority spin.", "This is the lowest state found from 26 collinear starts. The list's distances and energies, per Mn, are from rougher runs with fewer k-points, on the structure relaxed from parallel spins. With the two compared states relaxed and with the full k-points, the best other state lies 51 meV per Mn higher. The list leaves out further states, from +63 up."]}}